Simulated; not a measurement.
{"material": "amorphous In₀.₈Nb₀.₂O₁.₇ on Si", "family": "amorphous insulators on silicon, germanium and other cubic channels", "design": {"channel": "Si", "host": "In", "guest": "Nb", "share": 0.2, "nitrogen": 0}, "what": "one cell of amorphous In₀.₈Nb₀.₂O₁.₇", "formula": "In32Nb8O68", "method": "Quenched from the melt with the learned potential PET-MAD, which also gave the vibrations, and relaxed with its cell in r²SCAN (our DFT code). The gap with vibrations is from one snapshot, so its difference from the gap at rest is noisy. A gap is at Γ. It passes over one filled level for every 20 anions, and up to as many empty ones that are spread over fewer than ten atoms. The optical permittivity is from r²SCAN in VASP.", "check_against_measurements": {"summary": "This method failed its check, against internal photoemission from one group on 12 channels and photoemission from seven groups on silicon. Between channels, a change in the insulator's conduction edge over the channel's valence edge was 0.68 eV off (root mean square), where 0.5 was allowed and predicting no change gives 0.70. A change of insulator was 0.69 eV off for electrons, against 0.64, and 0.87 for holes, against 0.92. Without silica, both were about twice as far off as predicting no change. Against internal photoemission, the conduction edges of insulators other than silica lay 0.5 eV too low on silicon, on average, and 0.5 eV too high on germanium. Barriers for holes were 0.7 eV too high on average, and Al₂O₃'s and HfO₂'s on silicon 0.9 to 2.3 eV too high. Nine of the alloy channels weren't compared, SiGe among them. The channel's gap, which the barrier for electrons subtracts, is unchecked, as are the density, the permittivity and the bonds.", "properties": {}}, "caveats": ["By our own rule, a cell is partly crystallised if its cations' strongest Bragg peak is over half a perfect crystal's. Glassy ones have 0.15 to 0.4 of it, and some lie between.", "The hybrid's gaps of these glasses can miss those of real films by about 2 eV either way. Silica's is 9.9 eV against a measured 8.9 (Afanas'ev and Stesmans, 2000)."], "quench_ps": 14.1, "partly_crystallised": false, "density_g_cm3": 5.691, "optical_permittivity_zz": 4.068, "gap_ev": {"r2scan": 2.112, "hse06": 3.157, "dielectric_dependent_pbe0": 3.853, "dielectric_dependent_pbe0_with_vibrations": 3.67}, "cations": {"In": {"anions_around": 5.312, "median_bond_angstrom": 2.135}, "Nb": {"anions_around": 5.5, "median_bond_angstrom": 1.961}}, "largest_force_left_ev_angstrom": 0.031, "structure_from_learned_potential": {"lattice_angstrom": [[11.768, 0.0, 0.0], [0.0, 11.768, 0.0], [0.0, 0.0, 11.768]], "sites_fractional": [["O", 0.0382, 0.8965, 0.5618], ["O", 0.1615, 0.4118, 0.1744], ["O", 0.5933, 0.3227, 0.7058], ["O", 0.5375, 0.2158, 0.5328], ["O", 0.3736, 0.3009, 0.1712], ["O", 0.0026, 0.7378, 0.0996], ["Nb", 0.185, 0.8427, 0.5018], ["Nb", 0.0697, 0.1021, 0.0335], ["In", 0.5324, 0.6907, 0.7232], ["O", 0.9168, 0.7784, 0.3097], ["In", 0.7628, 0.1206, 0.298], ["O", 0.5671, 0.9338, 0.0671], ["O", 0.3628, 0.646, 0.7852], ["In", 0.2289, 0.5637, 0.4285], ["In", 0.1069, 0.4149, 0.9975], ["O", 0.2248, 0.8301, 0.699], ["In", 0.5527, 0.2724, 0.1231], ["Nb", 0.6891, 0.3085, 0.5534], ["O", 0.9442, 0.0527, 0.7148], ["O", 0.5878, 0.1434, 0.2453], ["In", 0.1231, 0.0353, 0.2871], ["In", 0.9324, 0.4617, 0.8055], ["In", 0.5552, 0.0631, 0.9181], ["O", 0.2941, 0.9602, 0.5193], ["O", 0.0772, 0.0958, 0.4462], ["O", 0.1354, 0.2119, 0.2448], ["In", 0.472, 0.7984, 0.4746], ["O", 0.8629, 0.6271, 0.7939], ["O", 0.0882, 0.3717, 0.8272], ["O", 0.2264, 0.0733, 0.7035], ["In", 0.2909, 0.5494, 0.1643], ["O", 0.7578, 0.9533, 0.2335], ["O", 0.2299, 0.5132, 0.6165], ["O", 0.3589, 0.3178, 0.7978], ["Nb", 0.2642, 0.3144, 0.2884], ["O", 0.3411, 0.4655, 0.3212], ["In", 0.8964, 0.8791, 0.4481], ["O", 0.3246, 0.2701, 0.5894], ["O", 0.5703, 0.7448, 0.8904], ["In", 0.2043, 0.3549, 0.7029], ["O", 0.6259, 0.4253, 0.1795], ["O", 0.973, 0.832, 0.799], ["O", 0.437, 0.1526, 0.013], ["In", 0.6391, 0.3875, 0.8679], ["In", 0.3025, 0.0321, 0.9934], ["In", 0.7191, 0.6244, 0.4928], ["In", 0.0076, 0.6325, 0.2495], ["O", 0.1147, 0.6371, 0.8071], ["O", 0.1856, 0.6405, 0.2678], ["O", 0.3205, 0.1791, 0.3732], ["In", 0.2195, 0.1394, 0.5336], ["O", 0.7237, 0.4589, 0.5555], ["In", 0.4876, 0.1254, 0.3884], ["In", 0.9546, 0.7006, 0.6637], ["O", 0.5626, 0.6601, 0.5536], ["O", 0.1472, 0.8721, 0.3544], ["O", 0.9635, 0.4827, 0.6281], ["O", 0.2012, 0.1964, 0.9833], ["O", 0.8272, 0.7495, 0.5504], ["O", 0.3054, 0.7194, 0.4934], ["O", 0.1729, 0.3717, 0.4194], ["O", 0.0798, 0.2726, 0.5952], ["In", 0.8565, 0.9672, 0.8436], ["In", 0.8301, 0.238, 0.0072], ["O", 0.8084, 0.2371, 0.6159], ["O", 0.4046, 0.9491, 0.8865], ["O", 0.1963, 0.0172, 0.1268], ["O", 0.8261, 0.2511, 0.1928], ["O", 0.5222, 0.955, 0.3917], ["Nb", 0.4537, 0.2434, 0.6841], ["O", 0.9763, 0.5243, 0.9722], ["In", 0.945, 0.1375, 0.5608], ["Nb", 0.2222, 0.6585, 0.7036], ["O", 0.4406, 0.6165, 0.1015], ["O", 0.4824, 0.1042, 0.7434], ["Nb", 0.6571, 0.824, 0.9891], ["O", 0.503, 0.3893, 0.9808], ["O", 0.8082, 0.3578, 0.8763], ["O", 0.5298, 0.7414, 0.3132], ["O", 0.6692, 0.7302, 0.1168], ["In", 0.9997, 0.3233, 0.2262], ["O", 0.1158, 0.998, 0.9217], ["O", 0.9278, 0.3285, 0.4049], ["In", 0.4397, 0.5601, 0.9337], ["O", 0.7071, 0.2779, 0.3965], ["In", 0.0935, 0.9585, 0.742], ["O", 0.84, 0.0457, 0.4433], ["O", 0.2799, 0.4778, 0.99], ["O", 0.6838, 0.957, 0.8668], ["O", 0.9864, 0.0302, 0.1688], ["O", 0.1097, 0.6959, 0.5733], ["In", 0.5936, 0.8894, 0.241], ["In", 0.8983, 0.8704, 0.1561], ["In", 0.3437, 0.3042, 0.9799], ["In", 0.3636, 0.9528, 0.7131], ["O", 0.0391, 0.5459, 0.4184], ["In", 0.5826, 0.6005, 0.2121], ["O", 0.9194, 0.4792, 0.2155], ["O", 0.7166, 0.5738, 0.3303], ["O", 0.5672, 0.538, 0.8133], ["O", 0.4834, 0.847, 0.6471], ["O", 0.0048, 0.2672, 0.0488], ["Nb", 0.0245, 0.409, 0.4989], ["In", 0.9579, 0.6979, 0.9343], ["O", 0.8263, 0.8372, 0.9846], ["In", 0.7681, 0.4111, 0.2828], ["O", 0.914, 0.0864, 0.9633], ["O", 0.6566, 0.2104, 0.9799]]}, "structure_after_r2scan": {"lattice_angstrom": [[11.988, -0.244, 0.023], [-0.244, 11.273, 0.179], [0.023, 0.179, 11.894]], "sites_fractional": [["O", 0.0267, 0.8762, 0.5724], ["O", 0.1645, 0.4177, 0.1735], ["O", 0.6042, 0.3185, 0.7049], ["O", 0.55, 0.2179, 0.5307], ["O", 0.376, 0.3017, 0.1667], ["O", 0.9918, 0.7442, 0.0981], ["Nb", 0.178, 0.836, 0.5184], ["Nb", 0.0657, 0.0991, 0.0395], ["In", 0.5313, 0.6955, 0.7134], ["O", 0.9154, 0.7821, 0.3108], ["In", 0.755, 0.1253, 0.3033], ["O", 0.5643, 0.9342, 0.0628], ["O", 0.3626, 0.641, 0.7734], ["In", 0.2555, 0.5858, 0.3837], ["In", 0.109, 0.4027, 0.9942], ["O", 0.2147, 0.831, 0.7062], ["In", 0.5507, 0.2692, 0.1177], ["Nb", 0.7003, 0.3095, 0.5547], ["O", 0.9486, 0.058, 0.7094], ["O", 0.586, 0.1484, 0.2496], ["In", 0.124, 0.0257, 0.2907], ["In", 0.9398, 0.4514, 0.8027], ["In", 0.5483, 0.0591, 0.9165], ["O", 0.2907, 0.9618, 0.53], ["O", 0.0805, 0.0711, 0.4523], ["O", 0.1355, 0.2152, 0.2589], ["In", 0.4639, 0.8036, 0.4737], ["O", 0.8705, 0.6184, 0.7931], ["O", 0.0744, 0.3422, 0.833], ["O", 0.224, 0.0924, 0.7091], ["In", 0.2846, 0.5675, 0.1301], ["O", 0.7484, 0.9547, 0.2333], ["O", 0.1992, 0.4803, 0.6468], ["O", 0.3645, 0.3063, 0.7977], ["Nb", 0.2668, 0.3214, 0.2784], ["O", 0.3673, 0.4969, 0.2809], ["In", 0.9004, 0.8863, 0.4458], ["O", 0.3444, 0.265, 0.5811], ["O", 0.5677, 0.739, 0.8865], ["In", 0.2008, 0.2981, 0.7298], ["O", 0.6184, 0.4295, 0.173], ["O", 0.9683, 0.8356, 0.8096], ["O", 0.4318, 0.1448, 0.0139], ["In", 0.6445, 0.3891, 0.8634], ["In", 0.2942, 0.0205, 0.9968], ["In", 0.711, 0.6309, 0.4868], ["In", 0.0185, 0.648, 0.2514], ["O", 0.1184, 0.6276, 0.8307], ["O", 0.1932, 0.6656, 0.2337], ["O", 0.3205, 0.1768, 0.3658], ["In", 0.2252, 0.1416, 0.5232], ["O", 0.7327, 0.4674, 0.5617], ["In", 0.4851, 0.1342, 0.3911], ["In", 0.9474, 0.7183, 0.6659], ["O", 0.557, 0.6649, 0.5452], ["O", 0.1436, 0.8566, 0.3695], ["O", 0.9669, 0.4702, 0.6239], ["O", 0.1963, 0.2055, 0.9899], ["O", 0.8204, 0.7552, 0.5505], ["O", 0.2986, 0.7159, 0.498], ["O", 0.2173, 0.3948, 0.4142], ["O", 0.1026, 0.2637, 0.5885], ["In", 0.852, 0.9732, 0.8397], ["In", 0.8291, 0.2363, 0.0136], ["O", 0.8144, 0.2356, 0.6185], ["O", 0.3923, 0.9405, 0.8895], ["O", 0.1926, 0.0147, 0.1321], ["O", 0.824, 0.2602, 0.1945], ["O", 0.5252, 0.9599, 0.3913], ["Nb", 0.4606, 0.245, 0.6812], ["O", 0.9755, 0.5089, 0.9756], ["In", 0.9522, 0.1533, 0.5503], ["Nb", 0.2128, 0.6349, 0.7154], ["O", 0.4384, 0.6326, 0.0784], ["O", 0.4829, 0.0968, 0.741], ["Nb", 0.6513, 0.8177, 0.9914], ["O", 0.5078, 0.3925, 0.9738], ["O", 0.8078, 0.3517, 0.8752], ["O", 0.4938, 0.7433, 0.3064], ["O", 0.6543, 0.7294, 0.1257], ["In", 0.9979, 0.3269, 0.2399], ["O", 0.1164, 0.9972, 0.9275], ["O", 0.9755, 0.3247, 0.4243], ["In", 0.4488, 0.5661, 0.9201], ["O", 0.7262, 0.2891, 0.3978], ["In", 0.0923, 0.9657, 0.7507], ["O", 0.8436, 0.0546, 0.4402], ["O", 0.2786, 0.4753, 0.9738], ["O", 0.6824, 0.9616, 0.8684], ["O", 0.9869, 0.0255, 0.1744], ["O", 0.1077, 0.682, 0.5948], ["In", 0.5821, 0.8911, 0.2369], ["In", 0.8797, 0.8681, 0.1542], ["In", 0.3489, 0.3034, 0.9788], ["In", 0.3568, 0.9505, 0.7171], ["O", 0.0739, 0.5611, 0.4125], ["In", 0.5438, 0.5908, 0.2202], ["O", 0.9219, 0.4892, 0.2353], ["O", 0.6878, 0.579, 0.3292], ["O", 0.5682, 0.5354, 0.7953], ["O", 0.4771, 0.8539, 0.6434], ["O", 0.0025, 0.2615, 0.0657], ["Nb", 0.0637, 0.4281, 0.5144], ["In", 0.9569, 0.6902, 0.9376], ["O", 0.8148, 0.8302, 0.9847], ["In", 0.7595, 0.4282, 0.2705], ["O", 0.914, 0.0828, 0.967], ["O", 0.6554, 0.2075, 0.9847]]}, "run_times": ["r²SCAN and HSE06 on the channel's crystal in our DFT code (8 atoms): 26 s on 16 vCPUs (Intel Xeon).", "melt, quench and vibrations of the glass with PET-MAD, 6 runs (108 atoms): 2,076 to 2,560 s each on 4 vCPUs (AMD EPYC).", "r²SCAN relaxation of the glass in our DFT code, 6 runs (108 atoms): 312 to 765 s each on 16 vCPUs (AMD EPYC, Intel Xeon).", "levels of the glass in our DFT code, once with HSE06 and twice with dielectric-dependent PBE0, 6 runs (108 atoms): 258 to 495 s each on 16 vCPUs (AMD EPYC).", "melt and quench of the insulator on the channel with PET-MAD, 10 runs (228 atoms): 718 to 1,462 s each on 16 vCPUs (AMD EPYC, Intel Xeon).", "r²SCAN relaxation of the stack in our DFT code, 10 runs (228 atoms): 144 to 581 s each on 16 vCPUs (AMD EPYC, Intel Xeon)."]}